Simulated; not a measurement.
{"formula": "RbNaSe3", "space_group": "Cmc2_1", "property": "relaxed structure and formation energy", "method": {"name": "r²SCAN+rVV10", "program": "dft"}, "notes": ["A learned potential took the relaxation's first steps, and DFT finished it. No distortion of lower symmetry was looked for, except any that an order of spins or orbitals brings, so the crystal may be unstable against one.", "The hull is built from a list of measured and predicted phases of these elements, in the same method. Most of those were relaxed by a learned potential and then loosely by DFT, which in a few left the potential's cell as it was.", "A label such as Se1 counts that element's sites, in the structure's order.", "The formation energy is relative to bcc Rb, bcc Na and trigonal Se.", "Our list of phases has no other structure of this formula, so none was compared.", "The gap in r²SCAN+rVV10 is typically 20 to 30% too narrow, by our tests."], "structure": {"cell": {"a": 7.569, "b": 9.775, "c": 7.908}, "sites": [["Rb", "4a", 0, 0.0094, 0], ["Na", "4a", 0, 0.3661, 0.0467], ["Se", "4a", 0, 0.332, 0.5853], ["Se", "8b", 0.2427, 0.2779, 0.7658]], "relaxed_in": "r²SCAN+rVV10", "before_relaxation": {"source": "a calculated one, made by putting other elements into a structure from the Materials Project or the Crystallography Open Database and relaxing it with the learned potential PET-OMat", "space_group": "Cmc2_1", "cell": {"a": 7.713, "b": 9.989, "c": 8.082}, "sites": [["Rb", "4a", 0, 0.0145, 0], ["Na", "4a", 0, 0.3685, 0.0593], ["Se", "4a", 0, 0.3269, 0.5922], ["Se", "8b", 0.2415, 0.2817, 0.7732]]}}, "values": {"formation_energy_eV_per_atom": -0.863, "energy_above_hull_meV_per_atom": 24, "cohesive_energy_eV_per_atom": 2.88, "band_gap_eV": 1.16, "gap_is_direct": false, "least_direct_gap_eV": 1.31, "density_g_per_cm3": 3.92, "volume_Å3_per_atom": 29.25, "magnetic_order": "none", "dimensions_of_bonding": 3, "is_polar": true, "nearest_neighbours_Å": {"Se–Se": 2.39, "Na–Se": 2.96, "Rb–Se": 3.41}, "neighbours": {"Rb": "9 Se at 3.41 to 3.96 Å, 1 Na at 3.51 Å and 2 Rb at 3.96 Å [2 more Se at 4.14 Å]", "Na": "5 Se (2 at 2.96, 1 at 2.97 and 2 at 3.01 Å) [NaSe₅ square pyramid; 1 more Se at 3.66 Å]", "Se1": "2 Se at 2.39 Å (101° apart), 1 Na at 2.97 Å and 1 Rb at 3.41 Å", "Se2": "1 Se at 2.39 Å, 2 Na at 2.96 and 3.01 Å and 4 Rb at 3.51 to 3.96 Å"}, "lowest_mixture_of_other_formulas": [{"formula": "Na2Se3", "space_group": "Pnma", "share_of_atoms": 0.5, "formation_energy_eV_per_atom": -0.809, "structure_is_by_analogy": true}, {"formula": "Rb2Se3", "space_group": "Cmc2_1", "share_of_atoms": 0.5, "formation_energy_eV_per_atom": -0.967, "structure_is_from": "the Materials Project"}], "energy_above_that_mixture_meV_per_atom": 24}, "notes_on_the_results": {"notes": ["Through its 5 Se, Na shares corners with 4 Na (Na–Se–Na 166°). That count leaves out Rb.", "No moments survive from a start with parallel spins.", "The band gap is indirect, from a point near k = (0.58, 0, 0) to a point near k = (0, 0.67, 0). The least direct gap lies at the zone-boundary point k = (0, 1, 0). Here k is in the reciprocal axes of the conventional cell."], "on_the_method": {"known_error": "On compounds with a large volume per atom in our tests, it missed measured formation enthalpies by 0.06 eV per atom and volumes by 1.7% on average. Its competing phases and elements may have used any of our builds. Put on one zero, their energies agreed within 0.13 meV per atom in nine of ten, but about one magnetic run in fifty ended in another state."}}, "run_times": {"relaxation_and_ground_state": ["The learned potential PET-MAD, first guess at the structure, which DFT may not use (10 atoms): 11 s on 4 vCPUs (Intel Xeon).", "r²SCAN+rVV10 single point, 2 runs (10 atoms): 10 s (32 k-points, spin-polarised) and 27 s (128 k-points) on 4 vCPUs.", "r²SCAN+rVV10 relaxation (10 atoms, 32 k-points, 9 steps): 15 s on 4 vCPUs (AMD EPYC).", "r²SCAN+rVV10 single point with band energies (10 atoms, 36 k-points, bands at 54 k-points): 10 s on 16 vCPUs (Intel Xeon).", "r²SCAN+rVV10 single point with band energies, 2 runs (10 atoms, 36 k-points): 9 s (bands at 18 k-points) and 17 s (bands at 7 k-points) on 4 vCPUs.", "Together these used 8.6 vCPU-minutes."]}}